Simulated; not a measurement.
{"formula": "Ca2CuFeO3S", "space_group": "P4/nmm", "property": "surface energy and band edges", "of": {"face": "(1 0 2)", "termination": "O, with Fe (out of CaFeO) at 0.15 Å, CaO (out of CaFeO) at 1.02 Å and Cu at 1.44 Å beneath it as cut"}, "method": {"name": "r²SCAN on a slab, with HSE06 for the band edges that are marked so", "program": "dft"}, "notes": ["The cut isn't flat, but goes round some atoms.", "The cut breaks 12.6 Ca–O (2.40 to 2.71 Å), 6.3 Ca–S (3.02 Å), 3.1 Cu–S (2.39 Å) and 3.1 Fe–O (1.93 Å) bonds per nm², besides 3.1 Cu–Cu (2.69 Å) and 3.1 Fe–S (3.19 Å) contacts, for the two new faces together.", "The slab is bare and stoichiometric. A learned potential (PET-OMat) chose its cut and starting positions, from which r²SCAN relaxed it, with its middle held.", "The remaining notes are on the crystal's structure and ground state.", "r²SCAN can choose the wrong magnetic order, or give one to a crystal that really has none."], "caution": "Some of these results are doubtful; see the notes after them.", "structure": {"origin_choice": 2, "cell": {"a": 3.8, "c": 14.951}, "sites": [["Ca", "2c", 0.25, 0.25, 0.1894], ["Ca", "2c", 0.25, 0.25, 0.4137], ["Cu", "2a", 0.75, 0.25, 0], ["Fe", "2c", 0.25, 0.25, 0.6893], ["O", "2c", 0.25, 0.25, 0.5629], ["O", "4f", 0.75, 0.25, 0.2877], ["S", "2c", 0.25, 0.25, 0.9027]], "relaxed_in": "r²SCAN", "starting_structure": "a calculated one from the Materials Project", "slab": {"atoms": 192, "thickness_A": 20.3, "surface_cell": {"a": 7.6, "b": 16.77, "gamma": 90.0}}}, "values": {"surface_energy_J_per_m2": null, "ionisation_energy_eV": null, "electron_affinity_eV": null}, "ground_state": {"method": "r²SCAN", "program": "dft", "energy_above_hull_meV_per_atom": 15, "magnetic_order": "antiferromagnetic"}, "notes_on_the_results": {"notes": ["The slab, or the cell that it's set against, may not have kept the crystal's state of spins and orbitals, since the slab has under a quarter of that cell's gap. So its figures are unreliable, and none is given as a value.", "The remaining notes are on the crystal's structure and ground state.", "Without a U, the gap in r²SCAN of a compound with moments on an open d shell can be several times too narrow."], "on_the_method": {"known_error": "None applies, since it gives no value."}}, "run_times": {"this_property": ["The learned potential PET-OMat, first guess at the structure, which DFT may not use (32 atoms): 19 s on 4 vCPUs (AMD EPYC).", "The learned potential PET-OMat, screening and relaxations of candidate slabs, 4 runs: from 98 s (at most 96 atoms, 1 face) to 5.6 min (at most 200 atoms, 8 faces) on 16 vCPUs, summing to 14 min.", "r²SCAN relaxation in a fixed cell (128 atoms, 3 k-points, spin-polarised, cell with vacuum, 6 steps): 2.2 min on 16 vCPUs (AMD EPYC).", "r²SCAN single point (128 atoms, 8 k-points, spin-polarised, cell with vacuum): 6.3 min on 16 vCPUs (AMD EPYC).", "r²SCAN single point, 2 runs (32 atoms, spin-polarised): 40 s (32 k-points) and 1.9 min (80 k-points) on 4 vCPUs (AMD EPYC 9R45).", "r²SCAN relaxation in a fixed cell, 5 runs (spin-polarised, cell with vacuum): from 26 s (32 atoms, 9 k-points, 5 steps) to 14 min (192 atoms, 6 k-points, 7 steps) on 16 vCPUs (AMD EPYC), summing to 24 min.", "r²SCAN single point, 8 runs (spin-polarised): from 30 s (32 atoms, 16 k-points, cell with vacuum) to 9.6 min (192 atoms, 8 k-points, cell with vacuum) on 16 vCPUs (AMD EPYC), summing to 22 min.", "r²SCAN single point (32 atoms, 9 k-points, spin-polarised, cell with vacuum): 40 s on 4 vCPUs (AMD EPYC).", "r²SCAN single point with band energies, 3 runs (spin-polarised, cell with vacuum): from 4.0 min (64 atoms, 16 k-points, bands at 28 k-points) to 19 min (192 atoms, 8 k-points, bands at 17 k-points) on 16 vCPUs (AMD EPYC), summing to 35 min.", "r²SCAN single point with band energies (32 atoms, 16 k-points, bands at 1 k-point, spin-polarised): 44 s on 4 vCPUs (AMD EPYC).", "HSE06 single point with band energies (32 atoms, 16 k-points, bands at 1 k-point, spin-polarised): 63 s on 16 vCPUs (AMD EPYC).", "HSE06 single point, 3 runs (spin-polarised, cell with vacuum): from 2.3 min (32 atoms, 9 k-points) to 22 min (96 atoms, 6 k-points) on 16 vCPUs (AMD EPYC), summing to 43 min.", "Together these used 40 vCPU-hours.", "These runs were for 3 cuts of its faces together."]}}